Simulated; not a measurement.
{"formula": "BaCd2As2", "space_group": "P-3m1", "property": "point defect", "of": {"defect": "Mn on Cd's site"}, "method": {"name": "r²SCAN+rVV10 supercell at one k-point, searched from several starting structures in PBEsol, corrected for its size, and set against HSE06's band edges", "program": "VASP 6.6.1, with our DFT code for the band edges and the permittivity, and pydefect 0.10.1 for the correction", "known_error": "Twenty-nine levels of Ti to Cu, nearly all in tetrahedral semiconductors, were 0.2 eV from measured ones on average, but both in gaps of over 3.5 eV were 0.8 too high; formation energies were 0.5 eV off for Schottky and Frenkel pairs, nearly all in halides, and a like calculation of neutral oxygen vacancies was 0.8 eV off."}, "notes": ["Charges from +3 to −1 were calculated, in a supercell of 50 atoms whose images lie 11.0 Å apart. There, at one mean-value k-point, away from Γ, VASP relaxed 29 defect structures with PBEsol, and then, with r²SCAN+rVV10, the best at each charge that the defect held. A relaxation stops, often at its first step in the second functional, once it is predicted to gain under 4 meV more in the first or 8 meV in the second, and that gain is counted. One that runs out of steps may have up to 50 meV left. The size correction (after Kumagai and Oba) uses a static permittivity of 19 to 23 by axis.", "Where Mn has a partly filled d or f shell, its levels are less sure, since r²SCAN misplaces such a shell."], "caution": "Some of these results are doubtful; see the notes after them.", "structure": {"cell": {"a": 4.521, "c": 7.688}, "sites": [["Ba", "1a", 0, 0, 0], ["Cd", "2d", "1/3", "2/3", 0.3708], ["As", "2d", "1/3", "2/3", 0.7367]], "relaxed_in": "r²SCAN+rVV10", "starting_structure": "a calculated one from the Materials Project"}, "values": {"host_band_gap_eV": 0.98, "stable_charges": [0], "transition_levels": [], "formation_energy_with_fermi_level_at_valence_band_top_eV": {"+1": 0.57, "0": 0.31}, "formation_energy_with_fermi_level_in_mid_gap_eV": 0.31, "growth_for_these_energies": {"favours_the_defect": "most", "chemical_potentials_from_elements_at_0_K_eV": {"Mn": -0.55, "Cd": -0.06}, "in_equilibrium_with": ["solid BaMn₂As₂ from the Materials Project"]}, "unpaired_electrons": {"0": 5}}, "ground_state": {"method": "r²SCAN+rVV10", "program": "our DFT code", "energy_above_hull_meV_per_atom": 0, "magnetic_order": "none"}, "notes_on_the_results": {"notes": ["Aligned by the mean electrostatic potential, HSE06's valence-band top lies 0.16 eV below r²SCAN+rVV10's, and its conduction-band bottom 0.15 eV above r²SCAN+rVV10's, whose gap is 0.68 eV with the supercell's settings. Unless it is said below, a deep level stays put while those edges move, so its depth changes by that edge's shift.", "The defect is neutral at every Fermi level, with no level in the gap. No positive state was found to be stable in the gap (though the crossing (+1/0) lies only 0.26 eV inside the valence band).", "At a charge of 0, with five unpaired electrons and 97% of the atoms' spin on one Mn, it has 4 As at 2.66 Å and 3 Cd at 3.22 Å, where Cd had 4 As at 2.74 to 2.81 Å and 3 Cd at 3.28 Å.", "With the Fermi level at the valence-band top, the formation energy is 1.82 eV at a charge of +3 and 4.40 eV at −1. By these runs those charges are never stable, and in a larger cell the defect may not keep them.", "Elemental Mn is taken as antiferromagnetic, body-centred cubic δ-Mn. That came out below α-Mn, the real form at room temperature, in the collinear magnetic orders that we calculated.", "At a charge of +1, where it isn't stable, the last carriers may be the band's own, which only so small a cell holds near the defect. Only the nearest neighbours are listed, so longer bonds may be left out.", "The remaining notes are on the crystal's structure and ground state.", "Learned potentials relaxed some other structures of this formula and put them higher, and DFT didn't calculate them, so one may still be lower.", "At its size, the gap in r²SCAN+rVV10 is typically 20 to 40% too narrow, by our tests, and can be under half the real one."]}, "run_times": {"this_property": ["Our DFT code, r²SCAN single point, 2 runs (5 atoms): 4 s (75 k-points) and 6 s (320 k-points) on 4 vCPUs (AMD EPYC).", "Our DFT code, r²SCAN single point with band energies, 5 runs (5 atoms, 196 k-points): from 5 s (bands at 6 k-points) to 11 s (bands at 118 k-points) on 4 vCPUs (AMD EPYC), summing to 35 s.", "Our DFT code, HSE06 single point with band energies (5 atoms, 144 k-points, bands at 1 k-point): 22 s on 16 vCPUs (AMD EPYC).", "Our DFT code, r²SCAN single point with band energies (5 atoms, 196 k-points, bands at 4 k-points): 13 s on 4 vCPUs (Intel Xeon).", "Our DFT code, r²SCAN DFPT Γ-point phonons, permittivity and Born charges with their ground state (5 atoms, 320 k-points, 845-point k-mesh for the density and further k-points of its own for the field's response): 42 s on 16 vCPUs (AMD EPYC).", "pydefect, finite-size charge corrections, 30 runs: 2 to 3 s each on 4 vCPUs, summing to 72 s.", "Its runs, timed or not, include those on the perfect crystal, and any on an element, but not those behind its hull of competing phases."]}}